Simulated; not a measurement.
{"property": "hyperfine couplings of a paramagnetic defect, as ESR and ENDOR would see them", "host": "hexagonal La₂O₃", "formula": "La2O3", "defect": "Hf on a site of La next to a vacancy of La", "symbol": "Hf_La–v_La", "charge": -1, "spin_S": "1/2", "method": "Every coupling is calculated by DFT, and not measured, in the plane-wave PAW program VASP 6.6.1 (a patched build), with the tensors as in Szász, Hornos, Marsman and Gali (Phys. Rev. B 88, 075202). Each is under its method's name: the screened hybrid HSE06; DD-PBE0, an unscreened hybrid with a share of 1/ε∞ = 0.225 of exact exchange (with ε∞ from r²SCAN in our DFT code); the meta-GGA r²SCAN; or the GGA PBEsol. With less exact exchange a trapped carrier tends to spread further. The cell has 120 sites, on r²SCAN's lattice from our DFT code, with the Γ point alone, a cutoff of 400 eV and the PAW files Hf_sv, La_GW and O. The starting structure and the spin came from an earlier search over sites, shapes and spins, in r²SCAN and HSE06 in our DFT code. HSE06 relaxed it at that spin, aiming at forces under 0.05 eV/Å. Each method was then made self-consistent at that one structure and spin, from HSE06's orbitals. The contact term includes VASP's perturbative term for the core's polarisation at O, which VASP finds with a GGA's potential in every method. It leaves out the frozen core's polarisation at Hf and La. No quadrupole coupling is given for Hf and La, as the field gradient there depends too much on the PAW file or on spin–orbit coupling. The calculation is scalar-relativistic, with no spin–orbit coupling, and so has no g shift and no orbital term. It has no vibrations either. Nuclear spins, moments and abundances are from EasySpin's table, after Stone (IAEA INDC(NDS)-0658 and 0650).", "lab_check": "For nuclei other than transition-metal guests' own, the method passed its check against 73 measured couplings of 45 centres: HSE06's median error in a coupling's size was 7%, with 65 within 30%. DD-PBE0's was 7%, r²SCAN's 10% and PBEsol's 19%. HSE06's median error in 16 measured quadrupole couplings' sizes was 8%, and 58 of 71 centres had the point group of their source's model. Signs weren't checked, and many of the measured values were read from abstracts or from others' tables. Another 8 measured centres have no finished calculation.", "known_error": "In tests in HSE06 on a few centres, the largest coupling of the atom with the most spin changed by up to 7% in a cell twice as large (5 centres, in SiC, AlN, Si₃N₄ and HfO₂), by up to 3% with a higher cutoff and finer grids (9 centres), and by under 1% when relaxed further (10). In the first two of those tests, weaker couplings changed by up to 11% and 6%. All of those were at the Γ point. For five more centres in smaller cells of InGaZnO₄, In₂O₃ and ZnO, three of them at a mean-value point, the higher cutoff and finer grids changed none by over 4%. In narrower gaps the spin reaches further, and the errors are larger: for Se⁺ in Si, in PBEsol, 512 sites on a mesh changed the nearest Si's coupling by about 20%, and a weaker one by over a factor of two. Each PAW file was tested on a few small radicals or free ions, against all-electron X2C in PySCF in the same functional, with the coupling's operator by our own code. Each isotope below has VASP's error in a for the worst test with s-like spin, and for the worst with pure p or d spin, whose a comes from polarisation alone, where there was such a test. Those errors are percentages of the all-electron HSE06 value, and a positive one lies on the side away from zero. With p or d spin, much of r²SCAN's and PBEsol's difference from HSE06 in a is this error in the core's treatment, so b and the atoms' spins compare the functionals more fairly. The field gradients weren't tested in that way. Quadrupole couplings of B, Zn, Ga, Ge and In may be somewhat off. Searching 61 defects again, with three times the random moves, found a lower state at 7 of their 183 stable charges (4%).", "definitions": "Couplings are for H = S·A·I, with the state's whole spin S, and include the sign of the isotope's magnetic moment. The isotropic part a is the contact term. The axial part b is half of the dipolar principal value of largest size, so an axial tensor has a + 2b along its axis and a − b across it. At g = 2, 28.0 MHz splits a line by 1 mT. Vzz is the electric field gradient's principal value of largest size, and η is |Vxx − Vyy|/|Vzz|. In the methods other than HSE06, b and Vzz are from the principal values whose axes lie nearest to HSE06's. An atom's spin is the net spin, in electrons, of all the space that is nearer to it than to any other atom, so a vacancy's is shared among its neighbours. The parts by angular momentum are those within its PAW sphere, which misses much of a diffuse orbital and can take in some of a neighbour's. Places are in Å from the defect's middle. They and the axes are in the Cartesian frame of the primitive cell below. A small v is a vacancy.", "notes": ["In the search this charge was never the lowest, at any Fermi level in the gap, so it would be seen only out of equilibrium, as after light or irradiation.", "Its relaxation ended with a force of 0.09 eV/Å."], "structure_in_HSE06": {"in_words": "One O lies between the sites, with 1 Hf at 2.09 Å, 2 O at 2.20 to 2.69 Å and 2 La at 2.41 to 2.56 Å. One Hf lies 0.36 Å from a 7-fold site of La, with 6 O at 2.07 to 2.15 Å. A 4-fold site of O is empty, 1.38 Å from the O and 2.64 Å from the Hf. A 7-fold site of La is empty, 3.15 Å from the O and 4.09 Å from the Hf. The two empty sites are 2.37 Å apart. Those two atoms are 2.09 Å apart. Of the host's other atoms, these have drawn together: O–La from 3.68 to 2.73 Å. A host's atom between the sites, with an empty site beside it, has sometimes just swung aside, with its bonds whole.", "atoms_as_element_x_y_z_spin": ["O 0.36 -0.92 0.47 0.46", "Hf -1.67 -1.18 0.04 -0.01", "O -3.34 -0.19 -0.69 0.00", "O -3.04 -2.14 1.34 0.00", "O -1.73 0.52 1.34 0.01", "O -1.23 -1.01 -2.05 0.00", "O -1.36 -3.23 -0.52 0.00", "O 0.82 -2.64 1.76 0.53", "La 2.73 -1.26 0.15 -0.01", "O 2.75 3.41 -0.69 0.00", "La 0.65 -0.09 2.87 -0.01", "O -1.46 3.43 -0.66 0.00", "La 0.62 -0.10 -3.19 0.00", "O 2.49 -1.11 -2.24 0.00", "O 2.90 0.85 1.64 0.00", "O 0.64 4.82 1.72 0.00", "O 0.65 2.21 -3.21 0.00", "O 0.59 2.19 3.55 0.00", "La -3.25 -0.12 3.07 0.00", "O 2.64 -3.50 -0.62 0.00", "La -3.21 2.13 0.03 0.00", "La -5.33 -1.24 0.05 0.00", "La 0.63 -4.56 0.06 0.00", "O -1.26 -1.26 3.76 0.00", "La 2.55 3.36 3.01 0.00", "La -3.31 -0.10 -3.08 0.00"]}, "spin_on_all_atoms_by_element": {"HSE06": {"Hf": -0.01, "La": -0.01, "O": 1.02}, "DD-PBE0": {"Hf": -0.01, "La": -0.01, "O": 1.02}, "r²SCAN": {"Hf": -0.01, "La": -0.01, "O": 1.02}, "PBEsol": {"Hf": 0.0, "La": 0.0, "O": 1.0}}, "isotopes": {"¹⁷O": {"I": "5/2", "γ/2π_MHz/T": -5.774, "Q_barn": -0.0256, "natural_abundance_percent": 0.038, "tests_on_radicals": {"with s-like spin": {"all_electron_a_in_HSE06_MHz": -275, "VASP's_error_percent": {"HSE06": 3, "r²SCAN": 15, "PBEsol": 6}}, "with pure p spin": {"all_electron_a_in_HSE06_MHz": -58.8, "VASP's_error_percent": {"HSE06": 5, "r²SCAN": 69, "PBEsol": 19}}, "VASP's_error_in_b_in_HSE06_percent": 2}}, "¹⁷⁷Hf": {"I": "7/2", "γ/2π_MHz/T": 1.728, "Q_barn": 3.37, "natural_abundance_percent": 18.6, "tests_on_radicals": {"with pure d spin": "none", "with s-like spin": {"all_electron_a_in_HSE06_MHz": 511, "VASP's_error_percent": {"HSE06": 10, "r²SCAN": 10, "PBEsol": 12}}, "VASP's_error_in_b_in_HSE06_percent": -7}}, "¹³⁹La": {"I": "7/2", "γ/2π_MHz/T": 6.061, "Q_barn": 0.2, "natural_abundance_percent": 99.91, "tests_on_radicals": {"with pure d spin": "none", "with s-like spin": {"all_electron_a_in_HSE06_MHz": 2920, "VASP's_error_percent": {"HSE06": -8, "r²SCAN": -11, "PBEsol": -17}}, "VASP's_error_in_b_in_HSE06_percent": -2}}}, "about_the_shells": "No symmetry was imposed on the runs. The approximate point group has those of the crystal's operations that keep the nearby atoms within 0.07 Å (0.2 Å in a flexible network, if its bonds match), and the main spins and their couplings within 15%, in HSE06 or on a mesh if one was run. Spins and tensors are averaged over it, since the supercell and its k-point often have less symmetry than the defect. Where they split like nuclei by more than that, the group found is too low. A shell is the nuclei of one element that lie about as far from the defect's middle and whose principal values match within about 5% of the largest, by symmetry or by chance. Its values are their mean, and its place, neighbours and axis are those of one of them. Only the defect's own atoms, those with the most spin and the most strongly coupled are given, and none that lies nearly as close to the defect's image in the next cell. The values are for one frozen structure, whose spin can be gathered on fewer atoms than ESR finds. A real centre that hops or tunnels between like distortions shows their average, and one on another of the host's sites may differ.", "approximate_point_group": "C1", "shells": [{"nucleus": "¹⁷O", "count": 1, "role": "the defect's own", "place_Å": "0.36 -0.92 0.47", "from_the_nearest_atom_with_the_most_spin_Å": 2.2, "neighbours": "1 Hf at 2.09 Å, 1 O at 2.20 Å and 2 La at 2.41 to 2.56 Å", "spin_on_each_atom": {"HSE06": 0.462, "DD-PBE0": 0.461, "r²SCAN": 0.454, "PBEsol": 0.443}, "spin_in_its_sphere_in_HSE06": {"s": 0.012, "p": 0.39}, "isotropic_a_MHz": {"HSE06": -69.4, "DD-PBE0": -66.5, "r²SCAN": -89.8, "PBEsol": -47.5}, "core's_part_of_a_in_HSE06_MHz": 63.3, "axial_b_MHz": {"HSE06": -72.9, "DD-PBE0": -72.7, "r²SCAN": -71.0, "PBEsol": -66.4}, "principal_values_in_HSE06_MHz": [-215, 4.22, 2.87], "axis_of_b_in_HSE06": "-0.14 0.86 -0.49", "quadrupole_coupling_eQVzz/h_MHz": {"HSE06": -7.2, "DD-PBE0": -7.2, "r²SCAN": -6.99, "PBEsol": -6.54}, "η_in_HSE06": 0.22}, {"nucleus": "¹⁷⁷Hf", "count": 1, "role": "the defect's own", "place_Å": "-1.67 -1.18 0.04", "from_the_nearest_atom_with_the_most_spin_Å": 3.37, "neighbours": "6 O at 2.07 to 2.15 Å", "spin_on_each_atom": {"HSE06": -0.007, "DD-PBE0": -0.006, "r²SCAN": -0.006, "PBEsol": -0.004}, "spin_in_its_sphere_in_HSE06": {"d": -0.006}, "isotropic_a_MHz": {"HSE06": -13.1, "DD-PBE0": -12.8, "r²SCAN": -13.6, "PBEsol": -12.3}, "axial_b_MHz": {"HSE06": 0.82, "DD-PBE0": 0.83, "r²SCAN": 0.81, "PBEsol": 0.87}, "principal_values_in_HSE06_MHz": [-14.5, -13.2, -11.4], "axis_of_b_in_HSE06": "0.41 0.81 -0.42"}, {"nucleus": "¹⁷O", "count": 1, "role": "the one with the most spin in HSE06", "place_Å": "0.82 -2.64 1.77", "neighbours": "1 O at 2.20 Å and 5 La at 2.50 to 2.86 Å", "spin_on_each_atom": {"HSE06": 0.525, "DD-PBE0": 0.521, "r²SCAN": 0.507, "PBEsol": 0.473}, "spin_in_its_sphere_in_HSE06": {"s": 0.014, "p": 0.448}, "isotropic_a_MHz": {"HSE06": -88.5, "DD-PBE0": -85.3, "r²SCAN": -110, "PBEsol": -64.7}, "core's_part_of_a_in_HSE06_MHz": 72.2, "axial_b_MHz": {"HSE06": -82.0, "DD-PBE0": -81.4, "r²SCAN": -79.1, "PBEsol": -70.9}, "principal_values_in_HSE06_MHz": [-253, -7.11, -5.88], "axis_of_b_in_HSE06": "-0.27 0.72 -0.63", "quadrupole_coupling_eQVzz/h_MHz": {"HSE06": -8.1, "DD-PBE0": -8.01, "r²SCAN": -7.58, "PBEsol": -6.71}, "η_in_HSE06": 0.11}, {"nucleus": "¹³⁹La", "count": 1, "place_Å": "2.67 -3.55 3.19", "from_the_nearest_atom_with_the_most_spin_Å": 2.5, "neighbours": "7 O at 2.35 to 2.77 Å", "spin_on_each_atom": {"HSE06": 0.01, "DD-PBE0": 0.011, "r²SCAN": 0.012, "PBEsol": 0.014}, "spin_in_its_sphere_in_HSE06": {"s": 0.001, "p": 0.006, "d": 0.001, "f": 0.002}, "isotropic_a_MHz": {"HSE06": 36.9, "DD-PBE0": 36.8, "r²SCAN": 45.7, "PBEsol": 29.6}, "axial_b_MHz": {"HSE06": 16.9, "DD-PBE0": 17.0, "r²SCAN": 18.0, "PBEsol": 18.9}, "principal_values_in_HSE06_MHz": [70.6, 20.2, 19.8], "axis_of_b_in_HSE06": "0.79 -0.34 0.51"}, {"nucleus": "¹³⁹La", "count": 1, "place_Å": "2.73 -1.26 0.15", "from_the_nearest_atom_with_the_most_spin_Å": 2.86, "neighbours": "7 O at 2.36 to 2.86 Å", "spin_on_each_atom": {"HSE06": -0.01, "DD-PBE0": -0.009, "r²SCAN": -0.009, "PBEsol": -0.007}, "spin_in_its_sphere_in_HSE06": {"p": -0.001, "d": -0.005, "f": -0.001}, "isotropic_a_MHz": {"HSE06": -23.0, "DD-PBE0": -22.2, "r²SCAN": -24.1, "PBEsol": -18.5}, "axial_b_MHz": {"HSE06": -1.73, "DD-PBE0": -1.67, "r²SCAN": -1.57, "PBEsol": -0.94}, "principal_values_in_HSE06_MHz": [-26.5, -22.1, -20.4], "axis_of_b_in_HSE06": "0.63 0.54 -0.56"}, {"nucleus": "¹³⁹La", "count": 1, "place_Å": "0.65 -0.09 2.87", "from_the_nearest_atom_with_the_most_spin_Å": 2.79, "neighbours": "8 O at 2.38 to 2.89 Å", "spin_on_each_atom": {"HSE06": -0.009, "DD-PBE0": -0.009, "r²SCAN": -0.009, "PBEsol": -0.008}, "spin_in_its_sphere_in_HSE06": {"p": -0.001, "d": -0.004, "f": -0.002}, "isotropic_a_MHz": {"HSE06": -18.2, "DD-PBE0": -17.5, "r²SCAN": -19.2, "PBEsol": -15.1}, "axial_b_MHz": {"HSE06": -1.29, "DD-PBE0": -1.26, "r²SCAN": -1.29, "PBEsol": -0.84}, "principal_values_in_HSE06_MHz": [-20.8, -17.6, -16.2], "axis_of_b_in_HSE06": "-0.05 0.86 0.51"}, {"nucleus": "¹³⁹La", "count": 1, "place_Å": "0.63 -4.56 0.06", "from_the_nearest_atom_with_the_most_spin_Å": 2.57, "neighbours": "7 O at 2.38 to 2.79 Å", "spin_on_each_atom": {"HSE06": -0.003, "DD-PBE0": -0.003, "r²SCAN": -0.003, "PBEsol": -0.002}, "spin_in_its_sphere_in_HSE06": {"d": -0.002, "f": -0.001}, "isotropic_a_MHz": {"HSE06": -11.6, "DD-PBE0": -11.3, "r²SCAN": -12.2, "PBEsol": -10.7}, "axial_b_MHz": {"HSE06": 1.33, "DD-PBE0": 1.34, "r²SCAN": 1.41, "PBEsol": 1.39}, "principal_values_in_HSE06_MHz": [-14.1, -11.8, -8.97]}, {"nucleus": "¹³⁹La", "count": 1, "place_Å": "-1.26 -3.52 3.16", "from_the_nearest_atom_with_the_most_spin_Å": 2.65, "neighbours": "7 O at 2.32 to 2.89 Å", "spin_on_each_atom": {"HSE06": -0.003, "DD-PBE0": -0.003, "r²SCAN": -0.003, "PBEsol": -0.002}, "spin_in_its_sphere_in_HSE06": {"d": -0.001}, "isotropic_a_MHz": {"HSE06": -10.3, "DD-PBE0": -10.0, "r²SCAN": -10.9, "PBEsol": -10.2}, "axial_b_MHz": {"HSE06": 1.27, "DD-PBE0": 1.29, "r²SCAN": 1.3, "PBEsol": 1.44}, "principal_values_in_HSE06_MHz": [-11.8, -11.3, -7.76], "axis_of_b_in_HSE06": "0.97 0.23 -0.12"}], "agreement_between_methods": {"about": "Each is against HSE06. The overlap is 1 − Σ|s − s′|/Σ(|s| + |s′|) over all atoms, and is 1 where their spins are the same. The counts and the mean are over the shells above that have a principal value of 5 MHz or more in HSE06, and the mean is of the changes' sizes, in the principal value whose axis lies nearest to that of HSE06's largest. DD-PBE0 has nearly HSE06's share of exact exchange in this host, so their agreement is little test.", "DD-PBE0": {"overlap_of_the_atoms'_spins": 1.0, "shells_with_the_same_sign_of_a": "8 of 8", "same_strongest_shell": true, "mean_change_in_the_largest_principal_value_percent": 2}, "r²SCAN": {"overlap_of_the_atoms'_spins": 0.98, "shells_with_the_same_sign_of_a": "8 of 8", "same_strongest_shell": true, "mean_change_in_the_largest_principal_value_percent": 6}, "PBEsol": {"overlap_of_the_atoms'_spins": 0.93, "shells_with_the_same_sign_of_a": "8 of 8", "same_strongest_shell": true, "mean_change_in_the_largest_principal_value_percent": 12}}, "host_crystal": {"space_group": "P-3m1", "primitive_cell_Å": ["3.9352 0.0000 0.0000", "-1.9676 3.4080 0.0000", "0.0000 0.0000 6.1270"], "supercell_matrix": [[2, 4, 0], [2, -2, 0], [-1, -2, -2]], "nearest_image_Å": 13.6}, "run_times": ["a rough start in PBEsol or PBEsol+U, an HSE06 relaxation, and the couplings in HSE06 and then in the three other methods, in VASP (119 atoms): 10,127 s on 16 vCPUs (Intel Xeon)."]}